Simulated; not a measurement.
{"formula": "CuSCN", "space_group": "P6_3mc", "property": "point defect", "of": {"defect": "O on N's site"}, "method": {"name": "HSE06 supercell at one k-point, with the atoms held where r²SCAN left them after a search in PBEsol, and corrected for its size", "program": "VASP 6.6.1, with our DFT code for the band gap and the permittivities, and pydefect 0.10.1 for the correction", "known_error": "Twenty donors' levels were 0.13 eV from measured ones on average, but the eight deeper than 0.1 eV were 0.3 off and the worst 1.2; it binds localised holes less deeply than our study in r²SCAN, by up to 2 eV in the widest gaps."}, "notes": ["Charges from +1 to −1 were calculated, in a supercell of 56 atoms whose images lie 10.0 Å apart. There, at one mean-value k-point, away from Γ, VASP relaxed eight defect structures with PBEsol, and then, with r²SCAN, the best at each charge that the defect held. A relaxation stops, often at its first step in the second functional, once it is predicted to gain under 4 meV more in the first or 8 meV in the second, and that gain is counted. One that runs out of steps may have up to 50 meV left. The size correction (after Kumagai and Oba) uses a static permittivity of 4.8 to 6.4 by axis.", "Only the nearest neighbours are listed, so longer bonds may be left out.", "The remaining notes are on the crystal's structure and ground state.", "r²SCAN puts Cu's and Ag's filled d levels too high, so such a compound's gap is typically 0.6 to 1.1 eV too narrow, and can close."], "caution": "Some of these results are doubtful; see the notes after them.", "values": {"host_band_gap_eV": 3.2, "stable_charges": [1, 0, -1], "transition_levels": [{"charges": "+1/0", "above_valence_band_eV": 0.76, "below_conduction_band_eV": 2.44}, {"charges": "0/-1", "above_valence_band_eV": 1.65, "below_conduction_band_eV": 1.54}]}, "structure": {"cell": {"a": 3.789, "c": 10.915}, "sites": [["Cu", "2b", "1/3", "2/3", 0], ["C", "2b", "1/3", "2/3", 0.2793], ["N", "2b", "1/3", "2/3", 0.1726], ["S", "2b", "1/3", "2/3", 0.4315]], "relaxed_in": "r²SCAN", "starting_structure": "a calculated one from the Materials Project"}, "ground_state": {"method": "r²SCAN", "program": "our DFT code", "energy_above_hull_meV_per_atom": 286, "magnetic_order": "none"}, "notes_on_the_results": {"notes": ["VASP then ran HSE06 on four of the defect's structures and on the perfect cell, with the atoms held. Those are the states that were stable in r²SCAN or might become so, and the hybrid hasn't tested any other charge. The valence-band top is the perfect cell's highest level, moved by r²SCAN's step from its k-point to the true top, and the gap of 3.2 eV is HSE06's by our DFT code.", "As the Fermi level rises through the gap, the defect's charge goes from +1 to 0, then −1. (+1/0) lies 0.76 eV above the valence-band top and 2.44 eV below the conduction-band bottom. (0/−1) lies 1.65 eV above the valence-band top and 1.54 eV below the conduction-band bottom.", "Counting from the valence-band top, the study from r²SCAN's energies, in the same gap, has (+1/0) unsettled at 0.59 eV; (0/−1) at 1.55 eV. That study's energy at a charge of 0 isn't plain r²SCAN's, whose self-interaction tends to spread a carrier. The trapped hole's energy is taken from its orbital, as calculated in the same structure without that carrier.", "At a charge of +1, it has 1 C at 1.17 Å, where N had 1 C at 1.16 Å and 1 Cu at 1.88 Å (of which 1 Cu is now 2.33 Å away). At a charge of 0, with one unpaired electron and 70% of the atoms' spin on one C and one O, it has 1 C at 1.21 Å and 1 Cu at 2.07 Å, where N had 1 C at 1.16 Å and 1 Cu at 1.88 Å, and lies 0.3 Å off the site. At a charge of −1, it has 1 C at 1.20 Å and 1 Cu at 2.04 Å, where N had 1 C at 1.16 Å and 1 Cu at 1.88 Å, and lies 0.3 Å off the site, and one C atom has moved 0.9 Å off its site.", "At a charge of +1, HSE06 leaves a force of 1.3 eV/Å, net of any in the perfect cell, on an atom, so that state might gain up to some tenths of an eV by relaxing. With self-interaction taken out, the study in r²SCAN traps a hole 1.55 eV from the valence-band top, at a charge of 0. Methods can differ by half an eV or more on such a carrier, even on one structure.", "HSE06 often makes so wide a gap too narrow, by a few tenths of an eV or, in the widest, by over 2 eV, so levels may lie further from one edge or both than is given, and one just inside the true gap may be missed."]}, "run_times": {"this_property": ["Our DFT code, r²SCAN single point (8 atoms, 108 k-points): 6 s on 4 vCPUs (Intel Xeon 6975P-C).", "Our DFT code, HSE06 single point with band energies (8 atoms, 108 k-points, bands at 2 k-points): 28 s on 16 vCPUs (AMD EPYC).", "Our DFT code, r²SCAN single point with band energies (8 atoms, 192 k-points, bands at 4 k-points): 6 s on 4 vCPUs (Intel Xeon 6975P-C).", "Our DFT code, r²SCAN DFPT Γ-point phonons, permittivity and Born charges with their ground state (8 atoms, 147 k-points, further k-points of its own for the field's response): 1.9 min on 4 vCPUs (Intel Xeon Platinum 8259CL).", "pydefect, finite-size charge corrections, 14 runs: 2 to 4 s each on 4 vCPUs, summing to 31 s.", "Its runs, timed or not, include those on the perfect crystal, and the semilocal search for the defect's structures."]}}